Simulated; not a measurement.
{"formula": "La2Cu2O2TeS", "space_group": "P4mm", "property": "point defect", "of": {"defect": "N on O's site"}, "method": {"name": "r²SCAN supercell at one k-point, searched from several starting structures in PBEsol, relaxed in VASP, given its energies by single points in our DFT code, corrected for its size, and set against HSE06's band edges", "program": "VASP 6.6.1 for the supercells' structures, with our DFT code for their energies, our DFT code for the band edges and the permittivity, and pydefect 0.10.1 for the correction", "known_error": "Twenty-four acceptors' levels were 0.26 eV from measured ones on average, and mostly too deep; formation energies were 0.5 eV off for Schottky and Frenkel pairs, nearly all in halides, and a like calculation of neutral oxygen vacancies was 0.8 eV off. All those tests but the oxygen vacancies' had VASP's energies for the supercells, and not our DFT code's. The cells weren't relaxed again in our DFT code, which would usually change the energies only slightly."}, "notes": ["Charges from +1 to −1 were calculated, in a supercell of 64 atoms whose images lie 11.5 Å apart. There, at one mean-value k-point, away from Γ, VASP relaxed nine defect structures with PBEsol, and then, with r²SCAN, the best at each charge that the defect held. A relaxation stops, often at its first step in the second functional, once it is predicted to gain under 4 meV more in the first or 8 meV in the second, and that gain is counted. One that runs out of steps may have up to 50 meV left. The size correction (after Kumagai and Oba) uses a static permittivity of 17 to 23 by axis.", "N₂ and O₂ are taken as no richer than at 1000 K and 1 bar, and all else is at 0 K.", "Only the nearest neighbours are listed, so longer bonds may be left out.", "The remaining notes are on the crystal's structure and ground state.", "r²SCAN puts Cu's and Ag's filled d levels too high, so such a compound's gap is typically 0.6 to 1.1 eV too narrow, and can close.", "With spin–orbit coupling a gap in r²SCAN is usually too narrow, so it needn't be nearer the real one than the gap without."], "caution": "Some of these results are doubtful; see the notes after them.", "values": {"host_band_gap_eV": 2.3, "stable_charges": [0, -1], "transition_levels": [{"charges": "0/-1", "above_valence_band_eV": 0.03, "below_conduction_band_eV": 2.27, "kind": "shallow acceptor"}], "formation_energy_with_fermi_level_at_valence_band_top_eV": {"0": 2.81, "-1": 2.84}, "formation_energy_with_fermi_level_in_mid_gap_eV": 1.69, "growth_for_these_energies": {"favours_the_defect": "most", "chemical_potentials_from_elements_at_0_K_eV": {"N": -1.03, "O": -3.28}, "in_equilibrium_with": ["the phases into which the crystal would decompose, in its place", "elemental Cu", "N₂ gas at 1000 K and 1 bar", "solid Cu₇Te₄ from OQMD", "solid La₂O₂S from the Materials Project", "solid La₂O₂Te from the Materials Project", "solid La₃CuO₂S₃ from the Materials Project"]}}, "structure": {"cell": {"a": 4.075, "c": 9.011}, "sites": [["La", "1a", 0, 0, 0], ["La", "1b", 0.5, 0.5, 0.2725], ["Cu", "2c", 0.5, 0, 0.6798], ["O", "2c", 0.5, 0, 0.1371], ["Te", "1a", 0, 0, 0.488], ["S", "1b", 0.5, 0.5, 0.8194]], "relaxed_in": "r²SCAN", "starting_structure": "a calculated one from the Open Quantum Materials Database"}, "ground_state": {"method": "r²SCAN", "program": "our DFT code", "energy_above_hull_meV_per_atom": 25, "magnetic_order": "none"}, "notes_on_the_results": {"notes": ["Aligned by the mean electrostatic potential, HSE06's valence-band top lies 0.49 eV below r²SCAN's, and its conduction-band bottom 0.20 eV above r²SCAN's, whose gap is 1.62 eV with the supercell's settings. These values leave out spin–orbit coupling, which narrows the ground state's gap by 0.13 eV. Unless it is said below, a deep level stays put while those edges move, so its depth changes by that edge's shift.", "The formation energies and levels are from single points in our DFT code with r²SCAN, at the same k-point, on the structures that VASP relaxed: the perfect cell's and the defect's at charges of +1 and −1. The elements' energies are our DFT code's too, as the chemical potentials are. The structures, the spins, the orbitals that decide which states count and the band masses are VASP's. So are r²SCAN's own gap and band edges above.", "The level (0/−1) is shallow: no deeper state of its hole was found by a search that began in PBEsol, and a hydrogen-like model with a calculated band mass of 0.91 free-electron masses binds it by roughly 0.029 eV.", "At a charge of −1, it has 4 La at 2.32 Å and 4 O at 2.93 Å, where O had 4 La at 2.38 Å and 4 O at 2.88 Å.", "These energies put the crystal 25 meV per atom above its competing phases of other formulas, which is within the functional's error, so it is taken as level with them, which narrows the chemical potentials' range or fixes them.", "Much of the conduction-band bottom lies on La, whose 4f levels r²SCAN misplaces, so the defect's levels are less sure than usual.", "With the Fermi level at the valence-band top, the formation energy is 4.57 eV at a charge of +1. By these runs that charge is never stable, and in a larger cell the defect may not keep it."]}, "run_times": {"this_property": ["Our DFT code, r²SCAN single point (8 atoms, 64 k-points): 10 s on 4 vCPUs (AMD EPYC).", "Our DFT code, HSE06 single point with band energies (8 atoms, 64 k-points, bands at 1 k-point): 45 s on 16 vCPUs (AMD EPYC).", "Our DFT code, r²SCAN single point with band energies (8 atoms, 128 k-points, bands at 4 k-points): 12 s on 4 vCPUs (AMD EPYC).", "Our DFT code, r²SCAN DFPT Γ-point phonons, permittivity and Born charges with their ground state (8 atoms, 100 k-points, 324-point k-mesh for the density and further k-points of its own for the field's response): 37 s on 16 vCPUs (AMD EPYC).", "pydefect, finite-size charge corrections, 8 runs: 2 to 4 s each on 4 vCPUs, summing to 23 s.", "Our DFT code, r²SCAN single point, 3 runs (64 atoms, 1 k-point): from 34 s to 34 s (both of those: charged cell) on 4 vCPUs (Intel Xeon), summing to 1.7 min.", "Its runs, timed or not, include those on the perfect crystal, and any on an element, but not those behind its hull of competing phases."]}}